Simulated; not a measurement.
{"formula": "K3Pu3VS8", "space_group": "R-3m", "property": "magnetic ground state among collinear orders", "method": {"name": "r²SCAN+rVV10", "program": "dft", "known_error": "On compounds of Ce, Yb and the actinides in our tests, it told rightly whether a magnet has a net moment or is an antiferromagnet in 29 of 41, and gave moments to 30 of 43 that have no magnetic order."}, "notes": ["The moments are spins alone, and a site's is that within a sphere whose radius is about 0.4 of its atom's shortest bond.", "A label such as S1 counts that element's sites, in the structure's order.", "The values with spin–orbit coupling rest on a further run, with no atom moved and the spins started along c. All the others leave it out. A small change in an actinide's spin doesn't show that the coupling matters little.", "The polarisation is averaged over about 0.1 eV.", "A partly filled 5f shell has several states in r²SCAN, and a calculation can end in one that is up to 0.1 eV per atom above the lowest, with another gap and another ranking of the magnetic orders.", "The moments on plutonium are the spins alone, without the orbital moment, which opposes the spin and is usually as large or larger. The real moments on plutonium, and their order, may be quite different, or they may vanish. With five 5f electrons plutonium's real moment is about 1 μB at most, and with six it is zero, so a larger spin here doesn't mean a larger real moment.", "Without a U, r²SCAN+rVV10 can turn an insulating sulfide or selenide with moments into a metal, as r²SCAN did GaV₄S₈ in our tests, though most such metals had no gap in HSE06 either.", "r²SCAN+rVV10 can give a metal moments that are too large, or that the real one lacks, and can choose the wrong order."], "caution": "Some of these results are doubtful; see the notes after them.", "structure": {"cell": {"a": 7.931, "c": 22.024}, "sites": [["K", "9d", 0.5, 0, 0.5], ["Pu", "9e", 0.5, 0, 0], ["V", "3a", 0, 0, 0], ["S", "6c", 0, 0, 0.2638], ["S", "18h", 0.154, 0.846, 0.0625]], "relaxed_in": "r²SCAN+rVV10", "starting_structure": "a calculated one from the Alexandria database"}, "values": {"magnetic_order": "ferromagnetic", "kind_of_order_is_decided_in_this_method": false, "net_moment_μB_per_formula_unit": 16.0, "magnetisation_T": 0.47, "site_moments_μB": {"Pu": 4.51, "V": 1.82, "S1": -0.08, "S2": -0.08}, "spin_polarisation_at_fermi_level_percent": 100, "whole_band_gap_of_the_insulating_spin_eV": 2.73, "with_spin_orbit": {"sizes_of_spin_moments_μB": {"Pu": 4.31, "V": 1.86}, "net_spin_moment_μB_per_formula_unit": 15.56}, "without_it_on_the_same_k_points": {"sizes_of_spin_moments_μB": {"Pu": 4.51, "V": 1.82}, "net_spin_moment_μB_per_formula_unit": 16.0}, "list_of_orders": [{"order": "parallel spins", "energy_meV_per_magnetic_atom": 0}, {"order": "spins opposed in none of the Pu–Pu pairs at 3.97 Å and all at 7.69 Å", "energy_meV_per_magnetic_atom": 0.1}, {"order": "spins opposed in 1/3 of the Pu–Pu pairs at 3.97 Å and 5/6 at 7.69 Å", "energy_meV_per_magnetic_atom": 29}, {"order": "spins opposed in 1/3 of the Pu–Pu pairs at 3.97 Å and 2/3 at 7.69 Å", "energy_meV_per_magnetic_atom": 29}, {"order": "Pu opposed to V", "energy_meV_per_magnetic_atom": 97}]}, "ground_state": {"method": "r²SCAN+rVV10", "program": "dft", "energy_above_hull_meV_per_atom": 43}, "notes_on_the_results": {"notes": ["By their coarse meshes of k-points, the list's energies can be several meV off.", "The magnetic order is undecided, since the lowest states are too close to rank with confidence. One of them has opposed spins and no net moment, and the values are for another.", "This is the lowest state found from ten collinear starts. The list's distances and energies, per Pu or V atom, are from rougher runs with fewer k-points, on the structure relaxed from parallel spins. With the full k-points, and relaxed only where that promised a gain, the best other state lies 0.1 meV per Pu or V atom higher. The list leaves out further states, from +50 up.", "The V ions lie on a symmetry axis and, by a rough count from the net moment, may have their d level partly filled, and no run started from a Jahn–Teller distortion that alternates from ion to ion. So r²SCAN+rVV10 could have missed a gap that needs such a distortion, or an order of the orbitals or charges.", "It is a half-metal, with its gap in the minority spin. r²SCAN puts the filled 5f levels of plutonium too high and the empty ones too low, which can close a gap, and then makes its magnetic order and spin polarisation unreliable.", "Spin–orbit coupling takes the ground state's density of states at the Fermi level from 0.49 to 0.67 per eV per atom. So large a change may come from a sharp peak, and is then unreliable."]}}